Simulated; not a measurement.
{"formula": "Rb2GeTeSe2", "space_group": "C2/m", "property": "band gap", "method": {"name": "HSE06, without phonons or spin–orbit coupling, but for the values that name the coupling", "program": "dft", "known_error": "In our tests on 150 semiconductors to which it gave 1 to 4 eV, HSE06 missed the measured gap by 0.3 eV on average, and was up to about 1 eV too narrow in ionic ones."}, "notes": ["HSE06's band edges were sought on its k-mesh, at points where the ground state's bands lie at or near their edges, and where its own levels pointed to a narrower gap. So a place that symmetry doesn't fix is usually taken from those bands, and is only rough.", "The change that spin–orbit coupling makes to the gap is from HSE06 made self-consistent with it.", "Coordinates of k are in the reciprocal axes of the conventional cell."], "values": {"band_gap_eV": 1.92, "gap_type": "indirect", "valence_top_at": "zone-boundary point k = (1, 0, 0)", "conduction_bottom_at": "zone-boundary point k = (1, 0, −0.5)", "least_direct_gap_eV": 2.11, "least_direct_gap_at": "near k = (1, 0, −0.39)", "band_gap_with_spin_orbit_eV": 1.87, "least_direct_gap_with_spin_orbit_eV": 1.97}, "structure": {"cell": {"a": 13.995, "b": 7.244, "c": 10.255, "beta": 124.62}, "sites": [["Rb", "4i", 0.08, 0, 0.3658], ["Rb", "4i", 0.2823, 0, 0.1549], ["Ge", "4i", 0.3823, 0, 0.8158], ["Te", "4i", 0.3995, 0, 0.5836], ["Se", "4g", 0, 0.2515, 0], ["Se", "4i", 0.2013, 0, 0.7697]], "relaxed_in": "r²SCAN+rVV10", "starting_structure": "a calculated one from the Open Quantum Materials Database"}, "ground_state": {"method": "r²SCAN+rVV10", "program": "dft", "energy_above_hull_meV_per_atom": 5, "band_gap_eV": 1.36, "band_gap_with_spin_orbit_eV": 1.32, "magnetic_order": "none"}, "run_times": {"this_property": ["HSE06 single point with band energies (12 atoms, 45 k-points, bands at 6 k-points): 31 s on 32 vCPUs (Intel Xeon).", "HSE06 single point with band energies (12 atoms, 12 k-points, bands at 2 k-points): 10 s on 16 vCPUs (AMD EPYC).", "HSE06+SOC single point with band energies (12 atoms, 12 k-points, bands at 2 k-points): 77 s on 32 vCPUs (Intel Xeon).", "Together these used 60 vCPU-minutes."]}}